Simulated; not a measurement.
{"formula": "La5Pd", "space_group": "Cmmm", "property": "optical response and colour of a metal", "method": {"name": "r²SCAN", "program": "dft", "known_error": "In our tests on 21 metals, its reflectance near 633 nm missed the measured one by 4 percentage points in the median, but by 19 to 28 in copper, TiN and AuAl₂, and in an earlier test by 38 in VN."}, "notes": ["The spectrum is that of independent particles, without local fields or spin–orbit coupling. The free electrons' damping isn't calculated, but taken as 0.1 eV. The transitions between bands are smeared by 0.1 eV, and their lifetimes, which would smooth peaks and dips, are left out.", "A reflectance is a flat surface's at normal incidence, and the colour is that of its mirror reflection in daylight. They and ε are means over polarisations. The film is free-standing and has that mean ε, and the sunlight is AM1.5G. The sphere is far smaller than the wavelength, and a value for a range is a mean over photon energy.", "r²SCAN misplaces the f levels of La, so the transitions from or to them are unreliable.", "The lowest plasmon is taken as the first energy at which ε₁ rises through zero with an ε₂ under 2, or under 5 if that zero is sharp. The strongest peak of energy loss can lie far higher. Over 8 eV ε₁ often grazes zero, so the plasmon can be many eV wide, and another zero could have counted. Its energy hasn't been tested against measurement."], "values": {"unscreened_plasma_energy_of_free_electrons_eV": 3.28, "least_unscreened_plasma_energy_over_polarisations_eV": 3.05, "polarisation_of_plasmon_and_onset": "along a", "lowest_plasmon_eV": 9.28, "interband_onset_eV": null, "reflectance_percent": {"450 nm": 63, "550 nm": 69, "633 nm": 68, "650 nm": 68}, "permittivity_at_633_nm": {"ε1": -13, "ε2": 21}, "interband_ε2": {"0.5 eV": 108, "0.75 eV": 73, "1 eV": 50, "1.25 eV": 37, "1.5 eV": 31, "2 eV": 20, "3 eV": 8.3, "5 eV": 4.7}, "plasmonic_quality_−ε1/ε2_at_633_nm": 0.6, "colour_CIELAB": {"L*": 86, "a*": -2, "b*": 5, "C*": 5}, "sunlight_absorbed_by_an_opaque_piece_percent": 30, "daylight_through_a_10_nm_film_percent": 24, "width_of_hyperbolic_range_eV": 0.0, "absorption_of_a_small_sphere_in_water_um2_per_um3": {"400 to 700 nm": 18, "700 to 1350 nm": 3.8}, "mean_interband_ε2_from_800_to_2500_nm": 56}, "structure": {"cell": {"a": 5.859, "b": 17.683, "c": 3.871}, "sites": [["La", "2a", 0, 0, 0], ["La", "4i", 0, 0.3731, 0], ["La", "4j", 0, 0.1857, 0.5], ["Pd", "2c", 0.5, 0, 0.5]], "relaxed_in": "r²SCAN", "starting_structure": "a calculated one from the Alexandria database"}, "ground_state": {"method": "r²SCAN", "program": "dft", "energy_above_hull_meV_per_atom": 68, "magnetic_order": "none"}, "notes_on_the_results": {"notes": ["The free electrons' plasma energy is 3.28 eV (3.6 along a, 3.0 along b and 3.2 along c). The plasmon is given for light polarised along a, where the crystal conducts best. With the transitions between bands, the lowest plasmon lies at 9.28 eV, where that polarisation's ε₁ rises through zero and ε₂, with the free electrons' part, is 0.70.", "For light polarised along a, the ε₂ of the transitions between bands is already over 1 at 0.3 eV, the lowest energy that is looked at, so no onset is given. A clear window, in which it stays under 1 just above the plasmon, is looked for only where the plasmon lies under 5 eV.", "At 633 nm, by axis, ε is −13 + 20i along a, −18 + 21i along b and −7.7 + 21i along c. Depending on the polarisation, it reflects 68% along a, 73% along b and 62% along c, a contrast of 10 points by the unrounded values.", "The absorption of a small sphere of it in water has no strong, clear peak between 0.5 and 5 eV, but rises to 114 μm² per μm³ by 5 eV. The sphere's plasmon needs ε₁ near −3.5 and a small ε₂."]}, "run_times": {"this_property": ["r²SCAN single point with independent-particle optics (6 atoms, 288 k-points, 157 bands, k·p interpolation between the k-points): 82 s on 4 vCPUs (Intel Xeon)."]}}